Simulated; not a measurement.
{"formula": "La2PtCuSn4", "space_group": "Amm2", "property": "orbital make-up of the electronic states", "method": {"name": "r²SCAN, with Löwdin's projections of the states", "program": "our DFT code", "known_error": "In our tests on 61 crystals, our DFT code and VASP agreed within 0.05 eV on a centre and 1 point on a share nine times in ten, but another choice of orbitals often changes a share by 10 to 60% of itself, and typically moves a centre by 0.1 eV, or by 0.3 for an early metal's d and 0.7 for a metal's p."}, "notes": ["Our DFT code projects the states on free atoms' orbitals, made orthogonal by Löwdin's method, and our own script averages over energy, so counts and shares are approximate.", "A shell's centre is the mean energy of the middle 80% of its filled states, over all its element's atoms, and its marks are the means around their 10% and 90% points. Its count includes its share of the bonds, so a formally empty shell has one too.", "Energies are from the Fermi level, and states are counted down to −12 eV, or −17 for La 5d, Sn 5s and Sn 5p. A shell may have gaps between its marks, so its centre is a mean and needn't be a level. Weight in a distant band can pull a mark far out, and the centre too.", "Densities of states are of both spins, and are converged to about 5%, except beside narrow peaks and in dips. Those at the Fermi level are averaged over about 0.1 eV, so beside a steep edge they take in its tail.", "The rest of the states lies in shells that aren't named, such as most elements' outer s, or in no orbital, as between the atoms. Most metals' empty p shells aren't projected on, so their neighbours' counts and shares take in part of that weight.", "The d shell of La is wide enough to take in part of the neighbours' states, so its weight in the filled states and at the Fermi level can be too high.", "The f shell of La is empty in the free atom, so its count is mixed in from other states, and its weight in the filled states and at the Fermi level depends much on the projection.", "These states are calculated without spin–orbit coupling, which would split Pt 5d and Sn 5p."], "values": {"filled_shells": {"La 5d": {"electrons_per_atom": 2.1, "centre_eV": -2.35, "lower_mark_eV": -7.2, "upper_mark_eV": -0.4}, "La 4f": {"electrons_per_atom": 0.2, "centre_eV": -1.57, "lower_mark_eV": -4.8, "upper_mark_eV": -0.2}, "Pt 5d": {"electrons_per_atom": 9.0, "centre_eV": -3.87, "lower_mark_eV": -5.4, "upper_mark_eV": -2.1}, "Cu 3d": {"electrons_per_atom": 9.7, "centre_eV": -3.59, "lower_mark_eV": -4.2, "upper_mark_eV": -2.7}, "Sn 5s": {"electrons_per_atom": 1.4, "centre_eV": -7.9, "lower_mark_eV": -10.0, "upper_mark_eV": -3.0}, "Sn 5p": {"electrons_per_atom": 2.8, "centre_eV": -3.14, "lower_mark_eV": -6.8, "upper_mark_eV": -0.9}}, "states_at_the_fermi_level_per_eV_per_atom": 0.3, "mean_states_per_eV_per_atom_in_ranges_from_the_fermi_level": {"−1.5 to 0 eV": 0.47, "−0.3 to 0 eV": 0.32, "0 to 0.3 eV": 0.32, "0 to 1.5 eV": 0.63}, "shares_at_the_fermi_level_percent": {"La 5d": 37, "Sn 5p": 33, "Pt 5d": 7, "La 4f": 7, "Sn 5s": 6, "Cu 3d": 3, "the rest": 6}, "states_at_the_fermi_level_per_eV_per_atom_of_its_element": {"La 5d": 0.45, "La 4f": 0.086, "Pt 5d": 0.17, "Cu 3d": 0.076, "Sn 5s": 0.034, "Sn 5p": 0.2}}, "structure": {"cell": {"a": 4.63, "b": 4.544, "c": 18.945}, "sites": [["La", "2a", 0, 0, 0], ["La", "2b", 0.5, 0, 0.2159], ["Pt", "2a", 0, 0, 0.7898], ["Cu", "2b", 0.5, 0, 0.435], ["Sn", "2a", 0, 0, 0.3638], ["Sn", "2a", 0, 0, 0.6525], ["Sn", "2b", 0.5, 0, 0.5676], ["Sn", "2b", 0.5, 0, 0.8621]], "relaxed_in": "r²SCAN", "starting_structure": "a calculated one from the Open Quantum Materials Database"}, "ground_state": {"method": "r²SCAN", "program": "our DFT code", "energy_above_hull_meV_per_atom": 9, "magnetic_order": "none"}, "notes_on_the_results": {"notes": ["Within 1.5 eV of the Fermi level the density of states, per eV and atom and averaged over about 0.1 eV, is highest (1.71) at the upper end of that range. Within 1.5 eV of the Fermi level it is lowest (0.28) at +0.45 eV."]}, "run_times": {"this_property": ["Our DFT code, r²SCAN single point with density of states (8 atoms, 8×8×8 k-mesh, 3,150-point k-mesh for the density of states): 85 s on 16 vCPUs (AMD EPYC)."]}}